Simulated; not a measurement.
{"formula": "Sb2AsTe", "space_group": "R-3m", "property": "phonon-limited electrical resistivity", "method": {"name": "An attempt at harmonic phonons and their coupling to the electrons by linear response in r²SCAN, without spin–orbit coupling", "program": "dft", "known_error": "In our tests, several metals that have been made had an imaginary phonon in PBEsol, and of the 48 that didn't, three had one in r²SCAN."}, "notes": ["The second relaxation and the linear response have no dispersion forces."], "values": {"resistivity_300K_microohm_cm": null}, "structure": {"cell": {"a": 4.245, "c": 21.021}, "sites": [["Sb", "6c", 0, 0, 0.2587], ["As", "3a", 0, 0, 0], ["Te", "3b", 0, 0, 0.5]], "relaxed_in": "r²SCAN+rVV10", "starting_structure": "a calculated one from the Alexandria database"}, "ground_state": {"method": "r²SCAN+rVV10", "program": "dft", "energy_above_hull_meV_per_atom": 106, "magnetic_order": "none"}, "notes_on_the_results": {"notes": ["No value is given. In r²SCAN it has an imaginary harmonic phonon, of 6.2i meV at q = (0.25, 0, 1) in the reciprocal axes of the cell that is given. The crystal may distort, or be held by its atoms' own motion, or the functional may be wrong. In that phonon, As has 53% of the atoms' mean square displacement, Te 31% and Sb 16%. That displacement is 100% in the plane of a and b. Of the mean square motion between As and its nearest neighbours (Sb), 40% is along the bonds and the rest across them. For the linear response, the crystal was first relaxed again in r²SCAN, where its volume is 1.4% larger."]}, "run_times": {"this_property": ["r²SCAN single point (4 atoms, 108 k-points): 3 s on 4 vCPUs (AMD EPYC 9R45).", "r²SCAN relaxation, 2 runs (4 atoms): 9 s (392 k-points, 9 steps) and 99 s (2,048 k-points, 11 steps) on 4 vCPUs (AMD EPYC).", "r²SCAN DFPT electron–phonon coupling with its ground state, Boltzmann resistivity and Eliashberg equations, stopped early after an imaginary phonon (4 atoms, 432 k-points, 16-point q-mesh): 43 s on 60 vCPUs (AMD EPYC).", "Together these used 50 vCPU-minutes."]}}